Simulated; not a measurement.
{"formula": "La6Se5", "space_group": "C2/m", "property": "Bader charges", "method": {"name": "r²SCAN+rVV10, with Bader's analysis of the density", "program": "our DFT code", "known_error": "In our tests on over 100 crystals, our DFT code's and VASP's mean charges of an element differed by 0.01 e in the median, and by about 0.3 e at most, in perchlorates, where our DFT code's match a calculation with all the electrons."}, "notes": ["A Bader charge is not an oxidation state: in a salt it's usually smaller, and in an alloy it also counts how the atoms share the space.", "Our own script averages the atoms' charges, and gives any maximum of the density on a bond between two like atoms of a non-metal or metalloid to those atoms.", "Electrons between the atoms, as in an electride, count as an atom's unless the density has a maximum there."], "structure": {"cell": {"a": 7.43, "b": 12.809, "c": 7.399, "beta": 109.49}, "sites": [["La", "4i", 0.2504, 0, 0.7545], ["La", "8j", 0.2498, 0.1677, 0.2492], ["Se", "2a", 0, 0, 0], ["Se", "4g", 0, 0.3316, 0], ["Se", "4h", 0, 0.1655, 0.5]], "relaxed_in": "r²SCAN+rVV10", "starting_structure": "a calculated one from the Alexandria database"}, "values": {"mean_charges_e": {"La": 1.31, "Se": -1.57}, "mean_basin_volumes_Å3": {"La": 28.1, "Se": 32.7}}, "ground_state": {"method": "r²SCAN+rVV10", "program": "our DFT code", "energy_above_hull_meV_per_atom": 48, "magnetic_order": "none"}, "run_times": {"this_property": ["Our DFT code, r²SCAN+rVV10 single point with Bader charges (11 atoms, 288 k-points): 28 s on 16 vCPUs (AMD EPYC)."]}}